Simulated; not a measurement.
{"formula": "La2ScRh3Ge4", "space_group": "P-4m2", "property": "electric field gradients and quadrupole couplings", "method": {"name": "r²SCAN", "program": "dft", "known_error": "In our tests on 74 crystals, 83 quadrupole couplings of various elements lay typically 10% from the measured ones, and within 25% four times in five, though small ones can be far off."}, "notes": ["The gradients are for atoms at rest. Vzz is the tensor's principal value of largest size. A coupling is the size of eQVzz/h, for the isotope's tabulated quadrupole moment Q (Stone, IAEA, INDC(NDS)-0833, 2021). A site's number counts its element's sites in the structure's order."], "caution": "Some of these results are doubtful; see the notes after them.", "structure": {"cell": {"a": 4.283, "c": 10.77}, "sites": [["La", "2g", 0, 0.5, 0.2651], ["Sc", "1a", 0, 0, 0], ["Rh", "1b", 0.5, 0.5, 0], ["Rh", "2g", 0, 0.5, 0.6155], ["Ge", "1c", 0.5, 0.5, 0.5], ["Ge", "1d", 0, 0, 0.5], ["Ge", "2g", 0, 0.5, 0.8472]], "relaxed_in": "r²SCAN", "starting_structure": "a calculated one from the Alexandria database"}, "values": {"sites": {"La": {"Vzz_1e21_V_per_m2": 5.65, "asymmetry": 0.35, "isotope": "139La", "quadrupole_coupling_size_MHz": 28.2, "highest_NQR_line_MHz": 5.96}, "Sc": {"Vzz_1e21_V_per_m2": 1.35, "asymmetry": 0.0, "Vzz_axis": "along c", "isotope": "45Sc", "quadrupole_coupling_size_MHz": 7.19, "highest_NQR_line_MHz": 1.54}, "Rh1": {"Vzz_1e21_V_per_m2": -0.03}, "Rh2": {"Vzz_1e21_V_per_m2": -2.2, "asymmetry": 0.37}, "Ge1": {"Vzz_1e21_V_per_m2": -6.17, "asymmetry": 0.0, "isotope": "73Ge", "quadrupole_coupling_size_MHz": 29.3, "highest_NQR_line_MHz": 4.88}, "Ge2": {"Vzz_1e21_V_per_m2": -7.51, "asymmetry": 0.0, "isotope": "73Ge", "quadrupole_coupling_size_MHz": 35.6, "highest_NQR_line_MHz": 5.93}, "Ge3": {"Vzz_1e21_V_per_m2": -6.27, "asymmetry": 0.74, "isotope": "73Ge", "quadrupole_coupling_size_MHz": 29.7, "highest_NQR_line_MHz": 4.73}}}, "ground_state": {"method": "r²SCAN", "program": "dft", "energy_above_hull_meV_per_atom": 90, "magnetic_order": "none"}, "notes_on_the_results": {"notes": ["At La, Rh1, Rh2, Ge1, Ge2 and Ge3, a coarser mesh of k-points may change the gradient by up to a quarter, or by 0.04 × 10²¹ V/m² where it is small.", "At Rh1 the asymmetry comes out as 0.00. Only Vzz is given as a value, and it shows only that the gradient is near zero, since in a metal so small a one may be mostly the k-mesh's noise."]}, "run_times": {"this_property": ["r²SCAN single point with electric field gradients, 2 runs (10 atoms): 12 s (968 k-points) and 23 s (1,960 k-points) on 16 vCPUs (AMD EPYC)."]}}